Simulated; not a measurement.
{"formula": "Li2CeSnBr8", "space_group": "P-1", "property": "relaxed structure and formation energy", "method": {"name": "r²SCAN+rVV10", "program": "dft", "known_error": "On compounds with a large volume per atom in our tests, it missed measured formation enthalpies by 0.06 eV per atom and volumes by 1.7% on average. Its competing phases and elements may have used any of our builds. Put on one zero, their energies agreed within 0.13 meV per atom in nine of ten, but about one magnetic run in fifty ended in another state."}, "notes": ["A learned potential took the relaxation's first steps, and DFT finished it. No distortion of lower symmetry was looked for, except any that an order of spins or orbitals brings, so the crystal may be unstable against one.", "The values with spin–orbit coupling rest on a further run, with no atom moved. All the others leave it out.", "The hull is built from a list of measured and predicted phases of these elements, in the same method. Most of those were relaxed by a learned potential and then loosely by DFT, which in a few left the potential's cell as it was.", "A label such as Br1 counts that element's sites, in the structure's order.", "The formation energy is relative to bcc Li, fcc Ce, grey Sn and solid Br₂.", "Our list of phases has no other structure of this formula, so none was compared.", "r²SCAN leaves the 4f electron of trivalent Ce at the Fermi level, which can make an insulator a metal. A partly filled 4f shell has several states in r²SCAN, and a calculation can end in one that is up to 0.1 eV per atom above the lowest."], "caution": "Some of these results are doubtful; see the notes after them.", "structure": {"cell": {"a": 6.739, "b": 6.841, "c": 8.681, "alpha": 72.39, "beta": 89.92, "gamma": 77.88}, "sites": [["Li", "2i", 0.4558, 0.347, 0.6738], ["Ce", "1a", 0, 0, 0], ["Sn", "1b", 0, 0, 0.5], ["Br", "2i", 0.0943, 0.2639, 0.6968], ["Br", "2i", 0.1192, 0.2337, 0.1825], ["Br", "2i", 0.3856, 0.7503, 0.0428], ["Br", "2i", 0.4084, 0.7399, 0.5701]], "relaxed_in": "r²SCAN+rVV10", "before_relaxation": {"source": "a calculated one from the Alexandria database", "space_group": "P-1", "cell": {"a": 7.015, "b": 7.214, "c": 8.841, "alpha": 73.09, "beta": 89.97, "gamma": 77.87}, "sites": [["Li", "2i", 0.4558, 0.3534, 0.6712], ["Ce", "1a", 0, 0, 0], ["Sn", "1b", 0, 0, 0.5], ["Br", "2i", 0.1167, 0.235, 0.7072], ["Br", "2i", 0.1186, 0.2175, 0.1846], ["Br", "2i", 0.3663, 0.7486, 0.0548], ["Br", "2i", 0.389, 0.7304, 0.5636]]}}, "values": {"formation_energy_eV_per_atom": -1.481, "energy_above_hull_meV_per_atom": 94, "cohesive_energy_eV_per_atom": 3.39, "band_gap_eV": 0.44, "gap_is_direct": true, "least_direct_gap_eV": 0.44, "density_g_per_cm3": 4.07, "volume_Å3_per_atom": 31.01, "magnetic_order": "none", "formation_energy_with_spin_orbit_eV_per_atom": -1.479, "band_gap_with_spin_orbit_eV": 0.37, "least_direct_gap_with_spin_orbit_eV": 0.38, "dimensions_of_bonding": 3, "is_polar": false, "nearest_neighbours_Å": {"Li–Br": 2.49, "Ce–Br": 2.75, "Sn–Br": 2.9}, "neighbours": {"Li": "4 Br at 2.49 to 2.61 Å [LiBr₄, with angles of 99 to 131°]", "Ce": "6 Br (2 at 2.75, 2 at 2.79 and 2 at 2.86 Å) [CeBr₆ octahedron, angles 85 to 95°]", "Sn": "6 Br (2 at 2.90, 2 at 2.94 and 2 at 2.99 Å) [SnBr₆ octahedron, angles 80 to 100°]", "Br1": "1 Li at 2.61 Å, 1 Ce at 2.86 Å and 1 Sn at 2.99 Å", "Br2": "1 Ce at 2.79 Å and 1 Sn at 2.94 Å", "Br3": "1 Li at 2.52 Å and 1 Ce at 2.75 Å", "Br4": "2 Li at 2.49 and 2.51 Å (81° apart) and 1 Sn at 2.90 Å"}, "shortest_distances_of_other_pairs_Å": {"Li–Li": 3.25}, "lowest_mixture_of_other_formulas": [{"formula": "Li2SnBr6", "space_group": "P-31m", "share_of_atoms": 0.375, "formation_energy_eV_per_atom": -1.208, "structure_is_by_analogy": true}, {"formula": "CeBr3", "space_group": "P6_3/m", "share_of_atoms": 0.333, "formation_energy_eV_per_atom": -2.185, "structure_is_from": "the Materials Project"}, {"formula": "LiBr", "space_group": "Fm-3m", "share_of_atoms": 0.167, "formation_energy_eV_per_atom": -1.736, "structure_is_from": "the Materials Project"}, {"formula": "SnBr2", "space_group": "Pnma", "share_of_atoms": 0.125, "formation_energy_eV_per_atom": -0.832, "structure_is_from": "the Materials Project"}], "energy_above_that_mixture_meV_per_atom": 94}, "notes_on_the_results": {"notes": ["With a gap as narrow as this crystal's, r²SCAN+rVV10 can put the wrong valley lowest, as it does in Ge.", "Through its 4 Br, Li shares an edge with 1 Li, and corners with 2 Ce and 3 Sn. Through its 6 Br, Ce shares edges with 2 Sn, and corners with 4 Li. Through its 6 Br, Sn shares edges with 2 Ce, and corners with 6 Li.", "No moments survive from a start with parallel spins.", "The band gap is direct, at the zone-boundary point k = (0, 0, 0.5). The conduction bands are as low at the zone-boundary point k = (0, 0.5, 0), to within 0.01 eV. Here k is in the reciprocal axes of the conventional cell.", "In r²SCAN+rVV10, a gap as narrow as this crystal's is often half the real one, or less.", "Its Ce comes out tetravalent, with no moment, which is doubtful in a compound without N, O, F or Cl: in our tests Ce was trivalent in all 30 such compounds that had a gap and a measured structure, though most of their formulas ask for that. So the real crystal, if it exists, may have moments on Ce, and then a narrower gap or none, whatever the method's usual error."]}, "run_times": {"relaxation_and_ground_state": ["The learned potential PET-MAD, first guess at the structure, which DFT may not use (12 atoms): 16 s on 4 vCPUs (AMD EPYC).", "r²SCAN+rVV10 single point, 3 runs (12 atoms): from 8 s (144 k-points) to 12 s (24 k-points, spin-polarised) on 16 vCPUs (Intel Xeon), summing to 31 s.", "r²SCAN+rVV10 single point (12 atoms, 40 k-points): 14 s on 4 vCPUs (Intel Xeon).", "r²SCAN+rVV10 relaxation (12 atoms, 60 k-points, 7 steps): 18 s on 16 vCPUs (Intel Xeon).", "r²SCAN+rVV10 single point with band energies, 2 runs (12 atoms, 72 k-points): 14 s (bands at 61 k-points) and 20 s (bands at 196 k-points) on 16 vCPUs (Intel Xeon).", "r²SCAN+rVV10+SOC single point with band energies (12 atoms, 40 k-points, bands at 12 k-points): 25 s on 16 vCPUs (Intel Xeon).", "Together these used 31 vCPU-minutes."]}}